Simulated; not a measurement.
{"series": "recombinative desorption, as the crystal changes (reaction: Cl* + H* → HCl(g); face: (001)-2×1; cover of the other sites: none; strain: that of growth on Si; at the two atoms of one dimer (Si–Cl and Si–H))", "what_changes": "the crystal", "about": "These values are gathered from the members' own records, and the series may have further members that aren't given here. A pair of members is compared in the methods that have both. The methods disagree on it if two put it in opposite orders, each by more than any stated margin, and it's otherwise too close to tell if one is within that margin. Signs are counted likewise. A percentage is null where the mean size is within the margin. Agreement between methods doesn't show that they're right.", "quantities": [{"quantity": "the largest rise on the whole way from the reactants to the products, any desorption included, in eV", "methods_and_checks": ["Plane-wave PAW DFT on slabs in the DFT code, with no zero-point terms. A learned potential proposed the structures, r²SCAN+rVV10 converged them, and any other method is a single point on those. This sort of step missed our check against measurements. Against 6 measured barriers to the desorption of H₂ from Si, Ge and diamond, and of HCl and HBr from Ge, with zero-point terms added and the lowest of our mechanisms for each, r²SCAN+rVV10 was off by 0.33 eV on average (15% of their mean size), and too high in 4. On the same structures the error was 0.34 eV (15%) in HSE06-D3(BJ), 0.43 eV (19%) in rev-vdW-DF2, 0.49 eV (21%) in RPBE. Of 8 differences over 0.3 eV between those cases, r²SCAN+rVV10 had the right sign in 8, and was off by 0.63 eV (39%) on average. Most of the references rest on desorption peaks with an assumed prefactor, and are uncertain by about 15%. The largest misses, on diamond, are each for one mechanism. RPBE has no dispersion term, so can put a state that dispersion binds, as it does a large adsorbed molecule, far too high. The methods' agreement is therefore also counted without it."], "members": [{"member": "Si", "note": "No saddle was found.", "r²SCAN+rVV10": 2.92, "HSE06-D3(BJ)": 2.85, "rev-vdW-DF2": 2.66, "RPBE": 2.31}, {"member": "Si₀.₂₅Ge₀.₇₅", "note": "Its own record lists a doubt.", "r²SCAN+rVV10": 2.85, "HSE06-D3(BJ)": 2.78, "rev-vdW-DF2": 2.52, "RPBE": 2.23}, {"member": "Si₀.₅Ge₀.₅", "note": "No saddle was found, and the barrier is unknown."}, {"member": "Si₀.₇₅Ge₀.₂₅", "note": "No saddle was found. Its own record lists a doubt.", "r²SCAN+rVV10": 2.86, "HSE06-D3(BJ)": 2.78, "rev-vdW-DF2": 2.58, "RPBE": 2.24}], "agreement": {"margin": 0.03, "all methods but RPBE": {"on_each_member's_sign": {"agree": 3, "disagree": 0}, "on_each_pair's_order": {"agree": 2, "disagree": 0, "too_close_to_tell": 1}}, "all methods": {"on_each_member's_sign": {"agree": 3, "disagree": 0}, "on_each_pair's_order": {"agree": 2, "disagree": 0, "too_close_to_tell": 1}}, "HSE06-D3(BJ) against r²SCAN+rVV10": {"on_each_member's_sign": {"agree": 3, "disagree": 0}, "on_each_pair's_order": {"agree": 2, "disagree": 0, "too_close_to_tell": 1}, "mean_difference": -0.0733, "mean_absolute_difference_as_percent_of_the_mean_size": 2.5, "mean_absolute_difference_in_changes_between_members_as_percent_of_their_mean_size": 14.3}, "rev-vdW-DF2 against r²SCAN+rVV10": {"on_each_member's_sign": {"agree": 3, "disagree": 0}, "on_each_pair's_order": {"agree": 2, "disagree": 0, "too_close_to_tell": 1}, "mean_difference": -0.29, "mean_absolute_difference_as_percent_of_the_mean_size": 10.1, "mean_absolute_difference_in_changes_between_members_as_percent_of_their_mean_size": 100.0}, "RPBE against r²SCAN+rVV10": {"on_each_member's_sign": {"agree": 3, "disagree": 0}, "on_each_pair's_order": {"agree": 2, "disagree": 0, "too_close_to_tell": 1}, "mean_difference": -0.617, "mean_absolute_difference_as_percent_of_the_mean_size": 21.4, "mean_absolute_difference_in_changes_between_members_as_percent_of_their_mean_size": 14.3}}}, {"quantity": "the reaction energy, in eV", "methods_and_checks": ["Plane-wave PAW DFT on slabs in the DFT code, with no zero-point terms. A learned potential proposed the structures, r²SCAN+rVV10 converged them, and any other method is a single point on those. This sort of step missed our check against measurements. Against 6 measured barriers to the desorption of H₂ from Si, Ge and diamond, and of HCl and HBr from Ge, with zero-point terms added and the lowest of our mechanisms for each, r²SCAN+rVV10 was off by 0.33 eV on average (15% of their mean size), and too high in 4. On the same structures the error was 0.34 eV (15%) in HSE06-D3(BJ), 0.43 eV (19%) in rev-vdW-DF2, 0.49 eV (21%) in RPBE. Of 8 differences over 0.3 eV between those cases, r²SCAN+rVV10 had the right sign in 8, and was off by 0.63 eV (39%) on average. Most of the references rest on desorption peaks with an assumed prefactor, and are uncertain by about 15%. The largest misses, on diamond, are each for one mechanism. RPBE has no dispersion term, so can put a state that dispersion binds, as it does a large adsorbed molecule, far too high. The methods' agreement is therefore also counted without it."], "members": [{"member": "Si", "r²SCAN+rVV10": 2.92, "HSE06-D3(BJ)": 2.85, "rev-vdW-DF2": 2.66, "RPBE": 2.31}, {"member": "Si₀.₂₅Ge₀.₇₅", "note": "Its own record lists a doubt.", "r²SCAN+rVV10": 2.85, "HSE06-D3(BJ)": 2.78, "rev-vdW-DF2": 2.52, "RPBE": 2.18}, {"member": "Si₀.₅Ge₀.₅", "r²SCAN+rVV10": 2.83, "HSE06-D3(BJ)": 2.75, "rev-vdW-DF2": 2.52, "RPBE": 2.2}, {"member": "Si₀.₇₅Ge₀.₂₅", "note": "Its own record lists a doubt.", "r²SCAN+rVV10": 2.86, "HSE06-D3(BJ)": 2.78, "rev-vdW-DF2": 2.58, "RPBE": 2.24}], "agreement": {"margin": 0.03, "all methods but RPBE": {"on_each_member's_sign": {"agree": 4, "disagree": 0}, "on_each_pair's_order": {"agree": 3, "disagree": 0, "too_close_to_tell": 3}}, "all methods": {"on_each_member's_sign": {"agree": 4, "disagree": 0}, "on_each_pair's_order": {"agree": 3, "disagree": 0, "too_close_to_tell": 3}}, "HSE06-D3(BJ) against r²SCAN+rVV10": {"on_each_member's_sign": {"agree": 4, "disagree": 0}, "on_each_pair's_order": {"agree": 3, "disagree": 0, "too_close_to_tell": 3}, "mean_difference": -0.075, "mean_absolute_difference_as_percent_of_the_mean_size": 2.6, "mean_absolute_difference_in_changes_between_members_as_percent_of_their_mean_size": 14.3}, "rev-vdW-DF2 against r²SCAN+rVV10": {"on_each_member's_sign": {"agree": 4, "disagree": 0}, "on_each_pair's_order": {"agree": 3, "disagree": 0, "too_close_to_tell": 3}, "mean_difference": -0.295, "mean_absolute_difference_as_percent_of_the_mean_size": 10.3, "mean_absolute_difference_in_changes_between_members_as_percent_of_their_mean_size": 85.7}, "RPBE against r²SCAN+rVV10": {"on_each_member's_sign": {"agree": 4, "disagree": 0}, "on_each_pair's_order": {"agree": 3, "disagree": 0, "too_close_to_tell": 3}, "mean_difference": -0.632, "mean_absolute_difference_as_percent_of_the_mean_size": 22.1, "mean_absolute_difference_in_changes_between_members_as_percent_of_their_mean_size": 67.9}}}]}